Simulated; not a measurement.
{"formula": "PdCuAu2", "space_group": "P4/mmm", "property": "plasma frequency and Fermi velocity", "method": {"name": "r²SCAN", "program": "The DFT code and BoltzTraP2 26.3.1", "known_error": "In our tests on 28 metals, its plasma frequencies missed the measured ones by 13% in the median and were mostly too high, most of all in the magnets Fe and FeSn, at 1.7 and 2.6 times the measured."}, "notes": ["BoltzTraP2 interpolated the bands from 755 irreducible k-points. The sums over the Fermi surface are at 300 K, without spin–orbit coupling. The plasma frequency is Drude's, unscreened. All electrons are taken to have one mean free path λ, which isn't calculated. Correlations that make electrons heavier are left out."], "caution": "The crystal's structure or ground state is in some doubt; see the notes after the results.", "structure": {"cell": {"a": 3.959, "c": 3.941}, "sites": [["Pd", "1a", 0, 0, 0], ["Cu", "1c", 0.5, 0.5, 0], ["Au", "2e", 0, 0.5, 0.5]], "relaxed_in": "r²SCAN", "starting_structure": "a calculated one from the Alexandria database"}, "values": {"plasma_frequency_eV": 7.07, "rms_fermi_velocity_1e5_m_per_s": 9.97, "resistivity_times_mean_free_path_1e-16_ohm_m2": 10.2, "lowest_plasma_frequency_eV": 6.65, "highest_plasma_frequency_eV": 7.27, "resistivity_times_mean_free_path_along_best_axis_1e-16_ohm_m2": 9.95, "resistivity_times_mean_free_path_along_worst_axis_1e-16_ohm_m2": 10.8}, "ground_state": {"method": "r²SCAN", "program": "dft", "energy_above_hull_meV_per_atom": 14, "magnetic_order": "none"}, "notes_on_the_results": {"notes": ["The plasma frequency is 7.27 eV in the ab plane and 6.65 along c, with a root mean square of 7.07. On their own k-mesh, these sums have 0.30 states per eV and atom at the Fermi level.", "The resistivity times λ is 9.95 × 10⁻¹⁶ Ω m² in the ab plane and 10.8 along c, with a harmonic mean of 10.2.", "The remaining notes are on the crystal's structure and ground state.", "Learned potentials relaxed some other structures of this formula and put them higher, and DFT didn't calculate them, so one may still be lower."]}, "run_times": {"this_property": ["r²SCAN single point with band energies, 5 runs (4 atoms, 686 k-points): from 10 s (bands at 120 k-points) to 21 s (bands at 755 k-points) on 4 vCPUs (AMD EPYC), summing to 82 s.", "BoltzTraP2, band interpolation and Boltzmann transport, 3 runs (4 atoms, 5 bands): from 9 s (120 irreducible k-points) to 14 s (755 irreducible k-points) on 4 vCPUs (AMD EPYC), summing to 35 s.", "Together these used 7.8 vCPU-minutes."]}}